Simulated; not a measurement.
{"material": "amorphous Hf₆₅Zr₃₅ oxide", "family": "amorphous high-κ oxides", "design": {"base": "Hf", "second": "Zr", "second_percent": 35, "third": null, "third_percent": 0, "fourth": null, "fourth_percent": 0, "nitrogen": 0}, "nominal_atomic_percent": {"Hf": 21.67, "O": 66.67, "Zr": 11.67}, "method": "One cell of this glass, which learned potentials quenched from the melt and DFT then relaxed. One cell's values scatter about the glass's. Springs kept the hot anions from pairing. So fast a quench leaves more disorder than a real glass has, and the composition may really crystallise or unmix. VASP then calculated the cells in r²SCAN+rVV10 at one k-point, without spin. A cell counts as relaxed if no force is over 0.15 eV/Å. A learned potential proposes how the ions follow a strain or a field, and directions in which it slides are pinned. That can leave one cell's modulus a fifth too high. The moduli are Voigt's averages, an upper bound. Neighbours are counted within 1.32 times the cation's usual distance to its three nearest anions, and their means are over the cations. The mean bond length averages each kind of bond's median. The formation energy is from the elements' crystals and molecules, whose runs had their own cutoff and k-meshes, with no correction. The electrons' responses are plain r²SCAN's. The spectrum is of independent electrons on a finer mesh, with the empty bands raised by HSE06's shift. Tauc's line is fitted where α is 30,000 to 200,000 per cm, and no gap is given where it ends well below the cells' lowest transitions. The index is at 633 nm, from ε∞ in a finite field, with that spectrum's dispersion.", "check_against_measurements": {"summary": "Against measurements on dense films and bulk glasses of oxides and oxynitrides, this method's mean error, and its root-mean-square error in a change, were: density 1% low and 5% (45 cases); Young's modulus 18% low and 21% (29 cases); index 1% high and 3% (34 cases); dielectric constant κ 3% low and 37% (76 cases); Tauc gap 13% low and 23% (31 cases, and 1 with no value). Over amorphous materials of all sorts, they were 1% high and 2% for 50 bond lengths, and 1% high and 13% for 53 coordination numbers. No formation energy or thermal conductivity was compared.", "properties": {"density": {"bar": "met", "least_change_taken_as_resolved": "12%"}, "Young's modulus": {"bar": "missed, with an error in a change of 21% (23% among films), against a bar of 11% and 64% for predicting no change", "least_change_taken_as_resolved": "26%"}, "refractive index": {"bar": "missed, with an error in a change of 4.1% among films, against a bar of 3.5% and 19% for predicting no change", "least_change_taken_as_resolved": "7%"}, "dielectric constant κ": {"bar": "missed, with an error in a change of 37% (45% among films), against a bar of 15% and 90% for predicting no change", "least_change_taken_as_resolved": "57%"}, "Tauc gap": {"bar": "missed, with an error in a change of 23%, against a bar of 9% and 39% for predicting no change", "least_change_taken_as_resolved": "26%"}, "mean bond length": {"bar": "missed, with an error in a change of 2.7% among films, against a bar of 2% and 22% for predicting no change", "least_change_taken_as_resolved": "4%"}, "mean coordination number": {"bar": "missed, with an error in a change of 13% (15% among films), against a bar of 10% and 69% for predicting no change", "least_change_taken_as_resolved": "17%"}}}, "known_limit": "In the comparison with measurements, five of nine films with much La or Zr had a calculated κ of 1.6 to 1.8 times the measured one, though two of LaLuO₃ had a third too little. So a rise in κ that comes from adding either may not be real.", "atoms_in_the_cell": {"Hf": 22, "O": 68, "Zr": 12}, "density_g_per_cm3": 8.121, "youngs_modulus_gpa": 145.224, "mean_coordination": 6.382, "mean_bond_length_angstrom": 2.105, "formation_energy_ev_per_atom": -3.706, "bulk_modulus_gpa": 146.226, "shear_modulus_gpa": 54.412, "failures": [], "structure_from_the_learned_potential": {"cubic_cell_side_angstrom": 10.769, "positions_angstrom": {"Hf": [[5.957, 9.169, 2.943], [0.214, 6.223, 9.801], [5.873, 2.613, 0.245], [0.59, 3.202, 7.918], [0.163, 9.167, 0.416], [8.977, 8.094, 5.661], [2.698, 7.371, 0.624], [0.551, 6.751, 3.321], [4.189, 5.929, 3.63], [8.791, 0.948, 9.012], [5.884, 6.517, 0.322], [7.96, 6.532, 3.327], [0.404, 10.074, 7.131], [3.353, 0.092, 1.498], [2.256, 1.839, 5.691], [8.204, 0.686, 2.232], [8.278, 7.727, 8.964], [10.52, 4.004, 4.655], [5.118, 0.815, 4.949], [6.057, 9.5, 7.187], [3.264, 4.698, 9.469], [6.51, 3.642, 3.565]], "O": [[0.564, 2.068, 4.442], [10.014, 4.86, 0.047], [2.036, 5.558, 10.703], [10.436, 10.625, 9.878], [7.053, 2.463, 2.005], [4.569, 9.848, 5.84], [9.661, 7.83, 10.398], [4.212, 7.205, 10.025], [6.85, 0.289, 6.176], [1.653, 3.752, 6.117], [1.686, 1.041, 2.306], [4.124, 6.457, 1.669], [4.989, 7.702, 7.107], [1.548, 7.874, 9.634], [3.997, 10.273, 3.407], [1.304, 8.873, 3.498], [8.53, 3.359, 4.285], [9.603, 7.716, 3.638], [7.828, 2.368, 7.925], [1.757, 3.188, 0.785], [1.566, 4.513, 3.35], [7.649, 3.545, 10.417], [4.301, 1.896, 1.444], [4.565, 4.041, 2.904], [6.287, 2.536, 5.183], [7.55, 0.999, 10.726], [3.973, 1.445, 6.752], [1.303, 1.328, 7.479], [0.707, 7.161, 1.337], [2.43, 6.786, 4.225], [7.245, 5.986, 9.691], [9.366, 6.007, 8.419], [3.309, 5.985, 7.987], [0.261, 5.912, 5.307], [9.872, 8.54, 7.589], [9.76, 5.231, 2.955], [6.642, 7.411, 2.006], [9.812, 3.41, 6.574], [7.291, 5.023, 1.983], [2.363, 0.715, 10.475], [3.562, 2.017, 4.203], [7.581, 10.007, 8.725], [2.266, 9.926, 8.125], [9.046, 0.687, 4.093], [6.656, 8.195, 10.168], [10.151, 10.313, 1.873], [2.649, 2.956, 8.811], [6.452, 0.333, 3.451], [4.691, 7.864, 3.986], [8.243, 6.208, 5.376], [7.4, 7.917, 7.063], [7.311, 8.459, 4.407], [6.211, 5.601, 4.19], [9.573, 0.617, 7.144], [4.849, 9.552, 1.049], [1.037, 5.116, 8.285], [2.129, 9.279, 0.987], [10.339, 9.572, 5.345], [4.13, 5.441, 5.622], [4.752, 9.796, 8.734], [5.132, 1.256, 9.763], [5.001, 4.414, 10.508], [1.794, 10.623, 5.369], [7.384, 9.807, 1.492], [6.59, 4.829, 7.373], [2.196, 7.923, 6.512], [10.279, 2.449, 9.465], [9.731, 2.127, 1.575]], "Zr": [[2.714, 3.043, 2.555], [2.198, 5.815, 6.246], [6.272, 10.15, 10.445], [2.951, 8.855, 4.706], [3.337, 8.151, 8.285], [0.239, 10.766, 3.777], [3.323, 0.866, 8.636], [0.658, 1.674, 0.386], [8.253, 1.845, 5.875], [6.148, 6.264, 6.195], [8.905, 3.962, 1.317], [8.064, 4.415, 8.619]]}}, "structure_relaxed_by_dft": {"cubic_cell_side_angstrom": 10.77, "positions_angstrom": {"Hf": [[5.754, 9.219, 2.826], [0.177, 6.477, 9.46], [5.967, 2.631, 0.252], [0.633, 3.195, 7.903], [0.014, 9.172, 0.63], [9.524, 7.353, 6.138], [2.591, 7.427, 0.619], [0.574, 6.658, 3.356], [4.033, 5.83, 3.557], [8.855, 0.945, 9.103], [5.764, 6.547, 0.239], [7.715, 6.869, 3.48], [0.473, 10.026, 7.228], [3.266, 0.094, 1.462], [2.181, 1.789, 5.588], [8.137, 0.699, 2.257], [8.161, 7.793, 9.029], [10.485, 3.865, 4.75], [5.1, 0.875, 4.906], [6.169, 9.443, 7.011], [3.173, 4.627, 9.669], [6.696, 3.778, 3.579]], "O": [[0.414, 1.947, 4.481], [9.911, 5.047, 10.474], [1.825, 5.741, 10.555], [10.458, 10.742, 10.14], [7.142, 2.546, 2.034], [4.612, 9.798, 5.717], [9.586, 7.883, 10.431], [4.141, 7.311, 10.042], [6.782, 0.369, 6.19], [1.589, 3.716, 6.002], [1.707, 1.274, 2.158], [3.995, 6.318, 1.541], [5.062, 7.662, 7.105], [1.567, 8.021, 9.651], [3.878, 10.322, 3.361], [1.191, 8.84, 3.572], [8.593, 3.287, 4.417], [9.591, 7.49, 3.818], [7.846, 2.337, 8.039], [2.051, 3.341, 0.531], [2.249, 4.695, 3.227], [7.697, 3.626, 10.497], [4.433, 1.796, 1.386], [4.828, 4.019, 2.747], [6.295, 2.579, 5.138], [7.522, 1.048, 10.739], [3.919, 1.42, 6.633], [1.311, 1.33, 7.444], [0.654, 7.239, 1.451], [2.345, 6.786, 4.407], [7.282, 6.029, 9.72], [9.248, 6.14, 8.076], [3.341, 5.912, 8.111], [0.162, 5.911, 5.464], [10.283, 8.31, 7.917], [10.354, 4.838, 2.935], [6.473, 7.402, 1.902], [9.763, 3.416, 6.7], [7.74, 5.118, 2.288], [2.431, 0.765, 10.396], [3.526, 2.056, 4.141], [7.658, 9.981, 8.767], [2.36, 9.966, 8.113], [8.88, 0.616, 4.21], [6.51, 8.23, 10.102], [9.956, 10.232, 2.103], [2.667, 3.013, 8.677], [6.353, 0.364, 3.375], [4.383, 7.862, 3.651], [8.087, 6.093, 5.394], [7.603, 7.938, 7.026], [6.912, 8.479, 4.322], [6.069, 5.688, 4.17], [9.606, 0.522, 7.249], [4.722, 9.572, 0.907], [0.958, 5.178, 8.098], [1.981, 9.35, 1.062], [10.223, 9.259, 5.595], [4.134, 5.391, 5.639], [4.858, 9.847, 8.57], [5.173, 1.334, 9.686], [5.012, 4.42, 10.518], [1.658, 10.556, 5.425], [7.273, 9.849, 1.442], [6.627, 4.746, 7.468], [2.212, 7.888, 6.606], [10.319, 2.513, 9.45], [9.782, 2.158, 1.464]], "Zr": [[3.014, 3.072, 2.368], [2.266, 5.77, 6.368], [6.205, 10.215, 10.358], [2.908, 8.829, 4.706], [3.408, 8.187, 8.296], [10.744, 10.527, 4.033], [3.409, 0.919, 8.563], [0.784, 1.786, 0.337], [8.195, 1.842, 5.969], [6.093, 6.129, 6.251], [9.125, 4.079, 1.24], [8.159, 4.415, 8.678]]}}, "run_times": ["melt and quench on the learned potential PET-MAD-S 1.6 (with VASP's single points, to correct its pressure), 4 runs (99 to 102 atoms): 3,514 to 11,478 s each on 4 vCPUs (AMD EPYC, Intel Xeon).", "r²SCAN+rVV10 relaxation in VASP, 6 runs (99 to 102 atoms): 287 to 1,282 s each on 16 vCPUs (AMD EPYC, Intel Xeon).", "r²SCAN response to a field in VASP, 4 runs (99 to 102 atoms): 1,493 to 4,545 s each on 16 vCPUs (AMD EPYC).", "r²SCAN+rVV10 force constants in VASP, 4 runs (99 to 102 atoms): 484 to 975 s each on 16 vCPUs (AMD EPYC).", "r²SCAN+rVV10 elastic constants in VASP, 6 runs (99 to 102 atoms): 847 to 1,384 s each on 16 vCPUs (AMD EPYC, Intel Xeon).", "HSE06 levels in VASP, 4 runs (99 to 102 atoms): 182 to 321 s each on 16 vCPUs (AMD EPYC, Intel Xeon).", "r²SCAN optical spectrum in VASP, 4 runs (99 to 102 atoms): 515 to 1,828 s each on 16 vCPUs (AMD EPYC, Intel Xeon).", "melt and quench on the learned potential PET-MAD-S 1.6, 2 runs (102 atoms): 6,699 to 7,429 s each on 4 vCPUs (AMD EPYC)."]}